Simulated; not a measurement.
{"formula": "Sc5Si2Sb2", "space_group": "Cmce", "property": "orbital make-up of the electronic states", "method": {"name": "r²SCAN, with Löwdin's projections of the states", "program": "our DFT code", "known_error": "In our tests on 61 crystals, our DFT code and VASP agreed within 0.05 eV on a centre and 1 point on a share nine times in ten, but another choice of orbitals often changes a share by 10 to 60% of itself, and typically moves a centre by 0.1 eV, or by 0.3 for an early metal's d and 0.7 for a metal's p."}, "notes": ["Our DFT code projects the states on free atoms' orbitals, made orthogonal by Löwdin's method, and our own script averages over energy, so counts and shares are approximate.", "A shell's centre is the mean energy of the middle 80% of its filled states, over all its element's atoms, and its marks are the means around their 10% and 90% points. Its count includes its share of the bonds, so a formally empty shell has one too.", "Energies are from the Fermi level, and states are counted down to −17 eV. A shell may have gaps between its marks, so its centre is a mean and needn't be a level. Weight in a distant band can pull a mark far out, and the centre too.", "Densities of states are of both spins, and are converged to about 5%, except beside narrow peaks and in dips. Those at the Fermi level are averaged over about 0.1 eV, so beside a steep edge they take in its tail.", "The rest of the states lies in shells that aren't named, such as most elements' outer s, or in no orbital, as between the atoms. Most metals' empty p shells aren't projected on, so their neighbours' counts and shares take in part of that weight.", "The d shell of Sc is wide enough to take in part of the neighbours' states, so its weight in the filled states and at the Fermi level can be too high.", "These states are calculated without spin–orbit coupling, which would split Sb 5p."], "values": {"filled_shells": {"Sc 3d": {"electrons_per_atom": 1.9, "centre_eV": -2.12, "lower_mark_eV": -6.0, "upper_mark_eV": -0.3}, "Si 3p": {"electrons_per_atom": 3.3, "centre_eV": -2.79, "lower_mark_eV": -5.1, "upper_mark_eV": -1.4}, "Sb 5s": {"electrons_per_atom": 1.6, "centre_eV": -9.87, "lower_mark_eV": -10.6, "upper_mark_eV": -7.8}, "Sb 5p": {"electrons_per_atom": 4.0, "centre_eV": -3.03, "lower_mark_eV": -4.6, "upper_mark_eV": -1.4}}, "states_at_the_fermi_level_per_eV_per_atom": 0.72, "mean_states_per_eV_per_atom_in_ranges_from_the_fermi_level": {"−1.5 to 0 eV": 0.38, "−0.3 to 0 eV": 0.43, "0 to 0.3 eV": 1.0, "0 to 1.5 eV": 0.79}, "shares_at_the_fermi_level_percent": {"Sc 3d": 88, "Si 3p": 2, "Sb 5p": 2, "the rest": 8}, "states_at_the_fermi_level_per_eV_per_atom_of_its_element": {"Sc 3d": 1.14, "Si 3p": 0.07, "Sb 5s": 0.007, "Sb 5p": 0.062}}, "structure": {"cell": {"a": 14.245, "b": 7.365, "c": 7.379}, "sites": [["Sc", "4a", 0, 0, 0], ["Sc", "16g", 0.1237, 0.1656, 0.3337], ["Si", "8f", 0, 0.1303, 0.6289], ["Sb", "8d", 0.2061, 0, 0]], "relaxed_in": "r²SCAN", "starting_structure": "a calculated one from the Alexandria database"}, "ground_state": {"method": "r²SCAN", "program": "our DFT code", "energy_above_hull_meV_per_atom": 0, "magnetic_order": "none"}, "notes_on_the_results": {"notes": ["Within 1.5 eV of the Fermi level the density of states, per eV and atom and averaged over about 0.1 eV, is highest (1.02) at +0.15 eV. Within 1.5 eV of the Fermi level it is lowest (0.18) at −0.40 eV."]}, "run_times": {"this_property": ["Our DFT code, r²SCAN single point with density of states (18 atoms, 180 k-points, 900-point k-mesh for the density of states): 55 s on 16 vCPUs (AMD EPYC)."]}}